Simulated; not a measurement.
{"property": "capture of carriers at a defect's level", "host": "α-quartz SiO₂", "formula": "SiO2", "space_group": "P3_221", "defect": "B on a site of Si next to Mg on a site of Si", "symbol": "B_Si–Mg_Si", "level": "(0/-1)", "series": ["Capture at the levels of B_Si–Mg_Si in α-quartz SiO₂", "Capture at the (0/-1) level of B_Si in α-quartz SiO₂, alone and with a neighbouring defect", "Capture at the (0/-1) level of Mg_Si in α-quartz SiO₂, alone and with a neighbouring defect"], "method": "Every value is calculated by DFT, and not measured, in our plane-wave PAW DFT code. Each is under its method's name: the screened hybrid HSE06; DD-r²SCAN, which is r²SCAN with a share of 1/ε∞ = 0.417 of unscreened exact exchange; the middle-range hybrid HISS; or plain r²SCAN, whose gap is too narrow. The cell has 144 sites, on r²SCAN's lattice, with one mean-value k-point and smooth cutoffs centred on 510 eV (HSE06 and HISS) and 540 eV (DD-r²SCAN and r²SCAN). Each charge's start came from a search of many sites, shapes and spins in r²SCAN and HSE06, on an earlier build. HSE06 relaxed those starts. To find two states that a downhill path joins, one charge's structure is then given the other charge and relaxed. Each method relaxed both states at those spins, and followed each along the line through the minima, with closed shells kept unpolarised. Lower electronic states were searched for at both minima's structures, and not at the other points. The points take a looser SCF tolerance than the default, which moved a test's energy by under 0.2 meV. Where the carrier leaves its orbital on the defect, the difference of the two curves is extended as a straight line. Levels have Kumagai and Oba's correction (Phys. Rev. B 89, 195205), and count from that method's own band edges. The ions beyond the cell are added, as a second vibration that a point charge displaces, to the relaxation energies, Huang–Rhys factors, light, barriers and cross-sections. Cross-sections follow Alkauskas, Yan and Van de Walle (Phys. Rev. B 90, 075202), on each method's anharmonic curves. All take HSE06's electron–phonon coupling with the bands within 26 meV of the edge, uncorrected for the cell's charge, and a point charge's Sommerfeld factor at HSE06's harmonic mean mass. That analysis is by our own code. There is no spin–orbit coupling, dispersion term, vibrational entropy or narrowing of the gap by vibrations.", "lab_check": {"result": "This kind missed most of the marks that were set before it was compared with measurements. Only its levels passed. The figures are HSE06's, mostly for Si, Ge and GaN, and no gate oxide or silicon nitride was checked.", "levels": "Passed in HSE06 and DD-r²SCAN, and missed in the other two. 55 of 57 were found, and missed by 0.13 eV on average (10% of the gap), and by up to 0.67. DD-r²SCAN's missed by 0.13, HISS's by 0.18 and r²SCAN's by 0.28. Differences within a host missed by 0.14 eV, which is 90% of their mean size, though those over 0.2 eV had the right sign in 93% of pairs. The only three in oxides (Ga₂O₃ and ZnO) were all about 0.4 eV too shallow (34 to 71% of their depth). HSE06's gaps of GaN and AlN are 8% too narrow, and the other hybrids' 5 to 16% too wide. Oxides' gaps may be further off.", "relaxation_energies": "Missed. 20 were too large by 0.17 eV on average (53% of the measured mean), as an offset and not a factor, and the other hybrids' were larger still. In GaN about 0.07 eV of that comes from how the measured ones are defined. Changes within a host were good to 28%, and those over 0.1 eV had the right sign in 96% of pairs. Ten phonon energies were 37% too low, largely as they leave out the ions beyond the cell.", "light": "Missed. All 16 energies were too low, by 0.45 eV on average (17%; DD-r²SCAN's missed by 12% and HISS's by 11%) and by up to 1.3 in ZnO, though changes over 0.2 eV within a host all had the right sign. Ten widths in GaN were within 11% on average, but their order was unreliable.", "cross_sections": "Missed badly. 30 of 44 got a value. The 16 that release under three times their relaxation energy were off by a median factor of 10, and by up to 10⁵. The other 14 were off by a median factor of about 6,000, and by up to 10¹⁰ or more, nearly all too low, as were all 7 at attractive centres.", "barriers": "Missed. The cross-sections' own had a value for only 11, which missed by 0.02 eV on average, or as much as their size. Of the 16 classical barriers on the curves, 8 were under 0.1 eV, and the rest were 0.12 to 2.3 eV. So a high barrier or a small cross-section here doesn't show that the real capture is slow."}, "known_error": "A random sample, of 69 levels of 25 defects, was repeated in HSE06 in a cell about twice as large, at one k-point. In gaps over 2 eV the levels moved by 0.3% of the gap on average, the relaxation energies by 1.5% of their mean and the barriers by 5% of theirs. In narrower gaps those were 1.3%, 7% and 27%, the last mostly in a few cases. Cross-sections typically moved under twofold, but at worst by over 10⁵ (in Ge). By the later, fuller set of those repeats, about one in nine distances between the minima, and one in seven Huang–Rhys factors, moved by 10% or more. Searching 26 crossings in all coordinates changed their barriers by about 20% of their mean, and lowered 5 by over 0.1 eV. In a small cell, VASP's HSE06 repeated 172 sums of the two relaxation energies to 0.3% of their mean in the wider gaps, and to 0.5% in the narrower. In one more it ended in another electronic state, and was 55% higher. A barrier that rests on an extended curve is rough. Searching 61 defects again, with three times the random moves, found a lower state at 7 of their 183 stable charges (4%).", "definitions": "Q is the mass-weighted distance along the straight line from the higher charge's minimum (x = 0) to the lower's (x = 1). A charge's relaxation energy is its energy at the other's structure above its own minimum. Its phonon energy is from the cell's curvature along Q about that minimum, and its Huang–Rhys factor counts the phonons in its relaxation. A barrier on the curves is the least classical energy at which the two states meet, with the carrier at its band's edge. Tunnelling or a crossing off the line can make a real activation energy far lower, and a repulsive centre's field adds to it. Marcus's is (released − λ)²/4λ, for the mean relaxation energy λ, where the two are within twofold. A capture is inverted if it releases more than the final charge's relaxation energy. Light's energies are vertical ones, between the level and that band's edge. They're given where they lie in the gap and both charges keep the carrier on the defect, and don't show that it glows. A width is at half height, for a Gaussian. It takes one vibration along the line for all those in the cell, and so is narrower than they would give wherever soft and stiff ones both take part. A cross-section is for direct capture by many phonons alone, into one final structure, and is the coefficient over √(3kT/m), with the density-of-states mass. It leaves out capture through excited or hydrogen-like states, other vibrations, Auger capture and light, so a real one can be far larger. The carrier is taken to be in its band, though many oxides trap holes by themselves. A host's atom between the sites, with an empty site beside it, has sometimes just swung aside by about 1 Å, with its bonds whole. A small v is a vacancy.", "notes_with_values_in_HSE06_unless_they_name_another_method": ["Some of these results are doubtful; see the notes after them."], "band_gap_eV": {"HSE06": 7.82, "DD-r²SCAN": 10.58, "HISS": 8.97, "r²SCAN": 6.61}, "level_above_valence_band_eV": {"HSE06": 3.28, "DD-r²SCAN": 4.96, "HISS": 3.97, "r²SCAN": 2.36}, "distance_between_the_minima_u½Å": {"HSE06": 6.33, "DD-r²SCAN": 6.31, "HISS": 6.29, "r²SCAN": 6.4}, "longest_move_of_an_atom_Å": {"HSE06": 1.0, "DD-r²SCAN": 1.02, "HISS": 1.0, "r²SCAN": 1.0}, "part_of_each_relaxation_energy_from_ions_beyond_the_cell_eV": 0.33, "states": [{"charge": 0, "net_spin_μB": 1, "structure_in_HSE06": "One O lies between the sites, with 1 O at 1.31 Å and 1 Mg at 2.13 Å. One Mg lies between the sites, with 4 O at 1.82 to 2.26 Å. A 4-fold site of Si is empty, 1.27 Å from the O, 1.26 Å from the Mg and 3.62 Å from the B. A 2-fold site of O is empty, 1.22 Å from the O, 1.62 Å from the Mg and 2.20 Å from the B. The two empty sites are 1.61 Å apart.", "relaxation_energy_eV": {"HSE06": 2.31, "DD-r²SCAN": 2.78, "HISS": 2.77, "r²SCAN": 1.72}, "phonon_energy_meV": {"HSE06": 31, "DD-r²SCAN": 32, "HISS": 32, "r²SCAN": 30}, "Huang_Rhys_factor": {"HSE06": 66.0, "DD-r²SCAN": 80.0, "HISS": 79.0, "r²SCAN": 48.0}}, {"charge": -1, "net_spin_μB": 0, "structure_in_HSE06": "One O lies between the sites, with 1 O at 1.53 Å, 1 Si at 1.81 Å and 1 Mg at 1.91 Å. One Mg lies 0.33 Å from a 4-fold site of Si, with 4 O at 1.83 to 2.03 Å. One B lies 0.58 Å from a 4-fold site of Si, with 3 O at 1.36 to 1.37 Å. A 2-fold site of O is empty, 1.75 Å from the O, 1.72 Å from the Mg and 2.20 Å from the B.", "relaxation_energy_eV": {"HSE06": 2.32, "DD-r²SCAN": 2.46, "HISS": 2.36, "r²SCAN": 2.23}, "phonon_energy_meV": {"HSE06": 36, "DD-r²SCAN": 37, "HISS": 36, "r²SCAN": 35}, "Huang_Rhys_factor": {"HSE06": 59.0, "DD-r²SCAN": 60.0, "HISS": 59.0, "r²SCAN": 58.0}}], "electron_capture": {"reaction": "B_Si–Mg_Si(0) + e⁻ → B_Si–Mg_Si(-1)", "centre": "neutral", "energy_released_eV": {"HSE06": 4.54, "DD-r²SCAN": 5.62, "HISS": 5.0, "r²SCAN": 4.25}, "barrier_on_the_curves_eV": {"DD-r²SCAN": "over 2.5"}, "Marcus's_barrier_eV": {"HSE06": 0.54, "DD-r²SCAN": 0.85, "HISS": 0.58, "r²SCAN": 0.66}, "emitted_light_eV": {"HSE06": 2.22, "DD-r²SCAN": 3.16, "HISS": 2.64, "r²SCAN": 2.02}, "its_width_at_0_K_eV": {"HSE06": 0.58, "DD-r²SCAN": 0.59, "HISS": 0.59, "r²SCAN": 0.58}, "absorbed_light_that_frees_the_carrier_eV": {"HSE06": 6.85, "DD-r²SCAN": 8.4, "HISS": 7.77, "r²SCAN": 5.96}, "direct_multiphonon_cross_section_at_300_K_cm²": {"HSE06": 7.4e-24, "DD-r²SCAN": "under 1e-24", "HISS": "under 1e-24", "r²SCAN": 1.2e-22}, "in_HSE06": {"coupling_eV_per_u½Å": 0.0089, "coupling_taken_at": "B_Si–Mg_Si(-1)", "Sommerfeld_factor_at_300_K": 1.0, "coefficient_at_300_K_cm³_per_s": 1.2e-16, "cross_section_cm²": {"150 K": 3e-24, "450 K": 2.7e-23}, "its_activation_energy_near_300_K_eV": 0.06}}, "hole_capture": {"reaction": "B_Si–Mg_Si(-1) + h⁺ → B_Si–Mg_Si(0)", "centre": "attractive", "energy_released_eV": {"HSE06": 3.28, "DD-r²SCAN": 4.96, "HISS": 3.97, "r²SCAN": 2.36}, "barrier_rests_on_an_extended_curve_in": "HSE06, DD-r²SCAN, HISS and r²SCAN", "barrier_on_the_curves_eV": {"HSE06": "0.3 to 0.4, by where the extension begins"}, "Marcus's_barrier_eV": {"HSE06": 0.1, "DD-r²SCAN": 0.52, "HISS": 0.19, "r²SCAN": 0.02}, "emitted_light_eV": {"HSE06": 0.97, "DD-r²SCAN": 2.18, "HISS": 1.2, "r²SCAN": 0.64}, "its_width_at_0_K_eV": {"HSE06": 0.53, "DD-r²SCAN": 0.66, "HISS": 0.61, "r²SCAN": 0.5}, "absorbed_light_that_frees_the_carrier_eV": {"HSE06": 5.6, "DD-r²SCAN": 7.43, "HISS": 6.33, "r²SCAN": 4.59}, "doubts_on_the_cross_section": "In HISS and r²SCAN the curves cross close to the minimum at which the coupling was taken, where a coupling that is linear in the move vanishes, so the cross-section may be off tenfold or more, mostly by being too small. An attractive centre often captures much faster through its hydrogen-like states.", "direct_multiphonon_cross_section_at_300_K_cm²": {"DD-r²SCAN": 1.7e-21, "HISS": 2.2e-17, "r²SCAN": 3.5e-16}, "its_range_among_the_hybrids_in_decades": 4.1, "in_HSE06": {"coupling_eV_per_u½Å": 0.015, "coupling_taken_at": "B_Si–Mg_Si(-1)", "Sommerfeld_factor_at_300_K": 63.0}}, "agreement_between_methods": {"the_level_lies": {"in the gap's lower half": "HSE06, DD-r²SCAN, HISS and r²SCAN"}, "the_lower_barrier_on_the_curves_is": {"the hole's": "DD-r²SCAN, HISS and r²SCAN"}, "the_electron's_capture_is": {"inverted": "HSE06, DD-r²SCAN, HISS and r²SCAN"}, "the_hole's_capture_is": {"inverted": "HSE06, DD-r²SCAN, HISS and r²SCAN"}, "range_of_λ_among_the_hybrids_as_percent_of_its_mean": 12}, "atoms_in_HSE06": {"orbital_that_takes_the_carrier": "By Löwdin's projections at x = 0.44 and one k-point, which can make like atoms differ, it has 64% on O1 (mostly p) and 31% on O2 (mostly p), and 0% on the half of the atoms that is furthest from the defect.", "bonds_and_near_distances_that_change_most_Å_from_0_to_-1": ["O8–Mg1 2.261 → 3.305", "O2–Mg1 2.766 → 2.028", "Si1–O1 2.423 → 1.809", "O2–O1 1.314 → 1.531", "O1–Mg1 2.126 → 1.913", "Si1–O2 1.724 → 1.662"], "columns": "atom | place at x = 0, in Å from the defect's middle | move to x = 1, in Å | moments at x = 0 and 1, in μB | Bader charges likewise", "nearest_atoms": ["O1 | 0.05 -0.49 -1.00 | 0.05 -0.19 -0.52 | 0.61 0.00 | -0.27 -0.83", "Mg1 | -1.07 0.90 0.15 | -0.21 -0.73 -0.65 | 0.01 0.00 | 1.77 1.76", "B1 | 1.75 -0.53 1.54 | -0.01 0.00 0.01 | 0.00 0.00 | 2.44 2.44", "O4 | 0.95 -1.60 1.78 | -0.03 0.01 -0.01 | 0.00 0.00 | -1.65 -1.65", "O8 | -1.69 2.45 1.68 | -0.04 0.09 0.08 | 0.00 0.00 | -1.70 -1.68", "Si1 | 0.04 -2.40 -2.50 | -0.05 0.15 0.07 | 0.02 0.00 | 3.33 3.36"]}, "curves_in_HSE06": {"columns": "x | Q in u½Å | the cell's energy in eV above its own minimum, of B_Si–Mg_Si(0) | of B_Si–Mg_Si(-1). Brackets mark a point that the curve leaves out, as one charge's electrons are changing their state there or before it, and a dash one that wasn't obtained.", "points": ["-0.60 | -3.78 | 2.658 | 6.444", "-0.47 | -2.95 | 1.444 | 4.881", "-0.33 | -2.07 | 0.638 | 3.677", "-0.19 | -1.18 | 0.186 | 2.792", "0.00 | 0.00 | 0.000 | 1.987", "0.11 | 0.70 | 0.052 | 1.642", "0.22 | 1.41 | 0.188 | 1.360", "0.33 | 2.11 | 0.384 | 1.113", "0.44 | 2.81 | 0.616 | 0.881", "0.56 | 3.52 | 0.871 | 0.651", "0.67 | 4.22 | 1.144 | 0.425", "0.78 | 4.92 | 1.428 | 0.219", "0.89 | 5.63 | 1.707 | 0.063", "1.00 | 6.33 | 1.975 | 0.000", "1.17 | 7.41 | (2.420) | 0.210", "1.28 | 8.11 | – | 0.637", "1.40 | 8.85 | – | 1.438", "1.51 | 9.56 | – | 2.642"]}, "host_crystal": {"primitive_cell_Å": ["4.9192 0.0000 0.0000", "-2.4596 4.2602 0.0000", "0.0000 0.0000 5.4160"], "supercell_matrix": [[-2, 1, 0], [-2, -3, 0], [2, 1, 2]], "nearest_image_Å": 13, "means_over_directions_in_r²SCAN": {"optical_permittivity": 2.4, "static_permittivity": 4.5, "mean_longitudinal_optical_phonon_meV": 124}, "masses_of_one_band_and_valley_in_HSE06": {"electron": {"density_of_states": 0.49, "harmonic_mean": 0.49}, "hole": {"density_of_states": 4.2, "harmonic_mean": 3.0}}}, "notes_on_the_results": {"notes_with_values_in_HSE06_unless_they_name_another_method": ["In B_Si–Mg_Si(0), Mg has left its site.", "In HSE06, DD-r²SCAN, HISS and r²SCAN an atom moves by over 0.6 Å, so one straight vibration describes the change only roughly.", "In DD-r²SCAN the bound on the electron's barrier holds only on this straight line. Two parabolas with the mean relaxation energy would cross at under half that height, so a bent path may be far lower.", "A level that involves a strongly relaxed state can depend on the cell. "]}, "run_times": ["HSE06 relaxation and search for lower electronic states in our DFT code, 3 runs (144 atoms): 20 to 22 s each on one H100.", "HSE06 in our DFT code: both charges' relaxations, the points of both curves, and the searches for lower electronic states (144 atoms): 157 s on one H100.", "HSE06 relaxation of the perfect supercell, and band edges in the primitive cell, in our DFT code (144 atoms): 15 s on one H200.", "HSE06 electron–phonon couplings with the band edges in our DFT code (144 atoms): 115 s on one H100.", "DD-r²SCAN in our DFT code: both charges' relaxations, the points of both curves, and the searches for lower electronic states (144 atoms): 279 s on one H100.", "DD-r²SCAN relaxation of the perfect supercell, and band edges in the primitive cell, in our DFT code (144 atoms): 14 s on one H200.", "HISS in our DFT code: both charges' relaxations, the points of both curves, and the searches for lower electronic states (144 atoms): 288 s on one H100.", "HISS relaxation of the perfect supercell, and band edges in the primitive cell, in our DFT code (144 atoms): 24 s on one H200.", "r²SCAN in our DFT code: both charges' relaxations, the points of both curves, and the searches for lower electronic states (144 atoms): 596 s on 32 vCPUs (Intel Xeon 6975P-C).", "r²SCAN relaxation of the perfect supercell, and band edges in the primitive cell, in our DFT code (144 atoms): 10 s on 32 vCPUs (AMD EPYC)."]}